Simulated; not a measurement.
{"formula": "Y3WB7", "space_group": "Cmcm", "property": "surface energy and work function", "of": {"face": "(0 0 1)", "terminations": ["Y, with B at 0.25 Å beneath it as cut", "B, with B at 0.52 Å and YWB at 1.49 Å beneath it as cut"]}, "method": {"name": "r²SCAN on a slab", "program": "dft", "known_error": "In our r²SCAN tests, work functions were 0.2 eV too low on average and up to 0.7 (37 faces of 16 crystals), and five elements' mean surface energies within 21% of measurement; compounds' are untested."}, "notes": ["The surface stress is rough: in our test on one face of a metal, it went from 0.8 to 1.9 N/m with the mesh and the thickness.", "The cut breaks 39.7 Y–B (2.65 to 2.73 Å), 14.4 Y–Y (3.46 to 3.67 Å), 7.2 B–B (1.84 to 1.86 Å) and 7.2 Y–W (3.06 to 3.13 Å) bonds per nm², for the two new faces together.", "The slab's two sides differ, so its energy and stress are their means, and any pair of numbers is in the order of the terminations.", "The slab is bare and stoichiometric. A learned potential (PET-OMat) chose its cut and starting positions, from which r²SCAN relaxed it, with its middle held. A reconstruction may have been missed, and no other thickness was tried.", "The values leave out spin–orbit coupling."], "values": {"mean_surface_energy_J_per_m2": 2.43, "work_function_eV": [2.65, 4.12], "mean_tensile_surface_stress_averaged_over_directions_N_per_m": 1.4, "outer_atoms_move_out_from_slab_middle_A": [{"Y": -0.07}, {"B": -0.34}]}, "structure": {"cell": {"a": 3.468, "b": 15.999, "c": 9.483}, "sites": [["Y", "4c", 0, 0.2436, 0.25], ["Y", "8f", 0, 0.1066, 0.5602], ["W", "4c", 0, 0.0536, 0.25], ["B", "4c", 0, 0.4563, 0.25], ["B", "8f", 0, 0.2724, 0.5337], ["B", "8f", 0, 0.3655, 0.6473], ["B", "8f", 0, 0.4802, 0.5924]], "relaxed_in": "r²SCAN", "starting_structure": "a measured one from the Crystallography Open Database", "slab": {"atoms": 44, "thickness_A": 19.0, "surface_cell": {"a": 3.47, "b": 8.19, "gamma": 77.8}}}, "ground_state": {"method": "r²SCAN", "program": "dft", "energy_above_hull_meV_per_atom": 0, "magnetic_order": "none"}, "run_times": {"this_property": ["The learned potential PET-OMat, first guess at the structure, which DFT may not use (22 atoms): 13 s on 4 vCPUs (AMD EPYC).", "The learned potential PET-OMat, screening and relaxations of candidate slabs, 4 runs: from 10 s (at most 112 atoms) to 3.9 min (at most 112 atoms, 14 faces) on 16 vCPUs, summing to 6.4 min.", "r²SCAN relaxation in a fixed cell, 3 runs (cell with vacuum): from 40 s (44 atoms, 44 k-points, 6 steps) to 3.3 min (132 atoms, 12 k-points, 9 steps) on 16 vCPUs (AMD EPYC), summing to 6.0 min.", "r²SCAN single point, 6 runs: from 24 s (22 atoms, 784 k-points) to 2.8 min (132 atoms, 24 k-points, cell with vacuum) on 16 vCPUs (AMD EPYC), summing to 7.9 min.", "Together these used 5.4 vCPU-hours.", "These runs were for 3 cuts of its faces together."]}}